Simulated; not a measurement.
{"formula": "Cs2Li3FeO4", "space_group": "Ibam", "property": "refractive index and optical absorption", "method": {"name": "r²SCAN+U by independent particles, moved to HSE06's gap, without excitons, local fields, phonons or spin–orbit coupling", "program": "dft", "known_error": "We have no test on magnets, and in our tests on 54 other crystals with direct gaps over 1.2 eV, it missed the refractive index measured below the gap by 3% on average."}, "notes": ["In a magnet one shift for all transitions is crude, and those within an ion's own shell, which colour many such crystals, are missing.", "The onsets share the error of HSE06's gap. In our tests on 44 magnetic insulators of 3d metals, HSE06 missed the measured gap, mostly an edge of absorption, by 0.7 eV on average, and was usually too wide.", "The remaining notes are on the crystal's structure and ground state.", "In our tests on oxides, the gap in r²SCAN with a U missed measured ones by 0.5 eV on average, and was about as often too wide as too narrow.", "r²SCAN+U can choose the wrong magnetic order, or give one to a crystal that really has none."], "caution": "Some of these results are doubtful; see the notes after them.", "values": {"refractive_index_at_long_wavelengths": 1.81, "electronic_permittivity": 3.27, "refractive_index_at_589_nm": 1.84, "refractive_index_at_589_nm_by_polarisation": {"along a": 1.85, "along b": 1.85, "along c": 1.82}, "birefringence_at_long_wavelengths": 0.025, "birefringence_at_589_nm": 0.03, "abbe_number": 32, "onset_of_direct_absorption_at_1_per_μm_eV": 4.33, "onset_above_band_gap_eV": 0.45, "onset_of_direct_absorption_at_10_per_μm_eV": 5.0, "direct_absorption_at_589_nm_per_μm": 0, "efficiency_of_an_ideal_solar_cell_0.5_μm_thick_by_direct_absorption_percent": 0.0}, "structure": {"cell": {"a": 5.04, "b": 10.021, "c": 11.886}, "sites": [["Cs", "8j", 0.2392, 0.1277, 0], ["Li", "4a", 0, 0, 0.25], ["Li", "8g", 0, 0.241, 0.25], ["Fe", "4b", 0.5, 0, 0.25], ["O", "16k", 0.2362, 0.381, 0.1759]], "relaxed_in": "r²SCAN+U (U = 2.5 eV on Fe)", "starting_structure": "a guess, made by putting other elements into another crystal's structure, and relaxing or resizing it with learned potentials"}, "ground_state": {"method": "r²SCAN+U", "program": "dft", "energy_above_hull_meV_per_atom": 0, "magnetic_order": "antiferromagnetic"}, "notes_on_the_results": {"notes": ["Every transition is moved up by 1.09 eV, which makes the least direct gap 3.90 eV, as in HSE06. That is also its band gap, to within 0.02 eV.", "The transition across r²SCAN+U's least direct gap is forbidden or nearly so: its Kane energy 2|p|²/m is under 0.01 eV. The first transition at that point whose mean Kane energy is 1 eV or more lies 2.92 eV higher.", "Direct absorption that is under 1 per μm, but can still matter in a thick piece, begins at the least direct gap of 3.90 eV.", "Some polarisation reaches 1 per μm at 4.30 eV, and each has done so by 4.57 eV. But they don't all reach it at once until 4.87 eV. By axis, it is first reached at 4.57 eV along a, 4.33 eV along b and 4.30 eV along c.", "Up to 11 eV, the mean ε₂, smoothed by 0.1 eV, has 5 peaks, of which the lowest in energy and the most prominent are 2.0 at 5.6 eV, 3.1 at 7.0 eV, 3.5 at 7.7 eV and 3.6 at 8.2 eV.", "The order of its spins splits polarisations that the given structure makes alike, so the spread of the onsets is unsure, and the birefringence may owe something to that order."]}, "run_times": {"this_property": ["HSE06 single point with band energies (40 atoms, 12 k-points, bands at 5 k-points, spin-polarised): 47 s on 16 vCPUs (AMD EPYC).", "r²SCAN+U single point with independent-particle optics (40 atoms, 72 k-points, 279 bands, k·p interpolation between the k-points, spin-polarised): 8.4 min on 16 vCPUs (Intel Xeon).", "r²SCAN+U single point with independent-particle optics (40 atoms, 72 k-points, 1 k-point for the optics, 84 empty bands, spin-polarised): 2.1 min on 16 vCPUs (Intel Xeon).", "Together these used 3.0 vCPU-hours."]}}